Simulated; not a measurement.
{"reaction": "MoCl4(thf)2 + SiH4 → MoHCl3(thf)2 + SiH3Cl", "what": "Exchange of Cl in tetrachlorobis(tetrahydrofuran)molybdenum with SiH4, giving the hydride and SiH3–Cl, in the gas", "ligands": {"thf": "tetrahydrofuran"}, "about": "Each species is calculated as one uncharged molecule in vacuum, in its lowest form found, whatever its form in a real solid, liquid or vapour. Molecules are chosen to fill series, and some have never been made.", "series": ["Exchange of Cl in MoCl4Z2 (Z neutral) with SiH4, giving the hydride and SiH3–Cl, in the gas", "Exchange of Cl in MoCl4(thf)2 with a co-reactant, in the gas"], "method": {"program": "The DFT code, in Gaussian basis sets, with all electrons and scalar relativity (X2C).", "structures": "Shapes, conformers and spins were searched with the learned potential OrbMol-v2. The lowest few of each spin were then relaxed in PBE0-D3(BJ), which also gave the harmonic vibrations. That used x2c-TZVPPall on C and H, and the energies' basis on other atoms.", "energies": "Single points on those structures, each with a search for lower electronic states, in x2c-TZVPPall (quadruple zeta from K on) with added diffuse functions, and with no counterpoise correction. Open shells are unrestricted, and so is a singlet where that lowers it. Each species has the spin that is lowest in ωB97M-V, which is the main method. ωB97M(2) is a double hybrid. Its second-order term can fail badly for a partly filled d shell, above all in the first row.", "thermal_terms": "An ideal gas at 1 bar, of rigid rotors with PBE0-D3(BJ)'s unscaled harmonic vibrations. The entropy of modes under about 100 cm⁻¹ is damped by Grimme's formula. Only one conformer counts, so entropies and free energies of floppy molecules are rough. All the methods share these terms, and the spin–orbit shift.", "charges_and_bond_orders": "Intrinsic charges and spin populations come from the DFT code's own form of intrinsic atomic orbitals, and bond orders are Wiberg–Mayer indices in similar orbitals.", "spin_orbit_coupling": "Its shift is that of self-consistent two-component PBE0, in a triple-zeta basis with spin–orbit core potentials on heavy atoms. A light degenerate radical has its first-order lowering instead, and a free F, Cl or Br atom has its hydride's shift plus that lowering (an atom's from the DFT code's built-in PBE atom)."}, "check_against_measurements": "This reaction counts as unchecked, as the check had too few cases like it. On 30 measured exchange enthalpies (nearly all the mean, per ligand, of replacing all of a centre's halides, methyls or hydrides with HF or water), ωB97M-V is off by a mean of 5 kJ/mol (11%), and passes the marks that were set beforehand.", "check_of_the_search": "Of 139 random reactions that were searched again, with 2.5 times the effort and other random starts, 0 of 263 species and 2 of 32 saddles came out over 4 kJ/mol lower. The largest fall in a barrier was 41 kJ/mol (13%). The reaction enthalpies moved by a mean of 0.1 kJ/mol (0.04%). That leaves out 1 whose repeat hadn't ended.", "products_less_reactants": {"enthalpy_at_298_K_kJ_per_mol": {"ωB97M-V": 33.5, "PBE0-D3(BJ)": 41.2, "r²SCAN-D4": 45.2, "ωB97M(2)": 45.3}, "agreement": "The 4 values agree on its sign. They span 12 kJ/mol, or 35% of ωB97M-V's.", "its_parts_kJ_per_mol": {"ωB97M-V electronic energy": 32.6, "spin–orbit shift": 0.6, "PBE0-D3(BJ) zero-point energy": 2.4, "heating to 298 K": -2.1}, "PBE0-D3(BJ)_entropy_at_298_K_J_per_mol_K": 39, "ωB97M-V_Gibbs_energy_at_1_bar_kJ_per_mol": {"298 K": 22, "500 K": 15, "700 K": 8}, "D3(BJ)_dispersion's_part_of_PBE0's_value_kJ_per_mol": 9.7}, "barrier": {"path": "One step, in the reactant's spin, in which one molecule of silane passes a hydrogen to the centre and takes the ligand, through a four-membered ring. No other mechanism was searched, and one may be faster. Oxidative addition followed by reductive elimination, a common path on a centre with d electrons to spare, wasn't searched.", "search": "It's the lowest found in 32 tries with the learned potential OrbMol-v2, refined in PBE0-D3(BJ). Only the potential's own saddle, which lies close by, was followed downhill to both sides.", "check_against_measurements": "This kind of step is unchecked, as the check had no such case. A check on 9 measured activation energies (of β-hydride elimination from alkyls of B, Al and Ga, and of the decay of SiH4, Si2H6 and GeH4) missed its marks, as only 5 gave a saddle in PBE0. With ωB97M-V added for such saddles, 9 of the same cases give one, and ωB97M-V is off by a mean of 10 kJ/mol (6.3%), and most on Si2H6, whose saddle lies under its products. Its changes between like molecules are 83% off, and too few are clear for a verdict.", "from_the_separate_reactants_to_the_saddle_without_tunnelling": {"enthalpy_at_298_K_kJ_per_mol": {"ωB97M-V": 73.2, "PBE0-D3(BJ)": 77.5, "r²SCAN-D4": 80.1, "ωB97M(2)": 82.8}, "agreement": "The 4 values agree on its sign. They span 10 kJ/mol, or 13% of ωB97M-V's.", "its_parts_kJ_per_mol": {"ωB97M-V electronic energy": 67.9, "spin–orbit shift": 0.7, "PBE0-D3(BJ) zero-point energy": 8.1, "heating to 298 K": -3.6}, "PBE0-D3(BJ)_entropy_at_298_K_J_per_mol_K": -145, "ωB97M-V_Gibbs_energy_at_1_bar_kJ_per_mol": {"298 K": 116, "500 K": 147, "700 K": 178}, "D3(BJ)_dispersion's_part_of_PBE0's_value_kJ_per_mol": -18.1}, "saddle_in_PBE0-D3(BJ)": {"imaginary_wavenumber_cm⁻¹": 134, "breaking": [{"bond": "Si–H", "length_Å": 1.748, "order": 0.32}, {"bond": "Mo–Cl", "length_Å": 2.56, "order": 0.43}], "forming": [{"bond": "Mo–H", "length_Å": 1.737, "order": 0.53}, {"bond": "Cl–Si", "length_Å": 2.256, "order": 0.54}], "moving_hydrogen's_intrinsic_charge_e": -0.13, "centre's_intrinsic_charge_e": 1.16, "atoms_Å": "Mo 0.000 0.000 0.000; Cl -2.375 -0.205 -0.933; Cl -0.426 -2.200 0.830; Cl 0.125 2.247 -0.735; Cl 2.349 -0.243 -0.100; C 2.042 0.474 3.855; C 1.231 1.763 3.877; C 0.787 1.875 2.438; O 0.574 0.506 2.027; C 1.230 -0.415 2.940; H 3.029 0.654 3.425; H 2.170 0.028 4.841; H 0.367 1.666 4.538; H 1.809 2.632 4.190; H -0.148 2.410 2.282; H 1.555 2.307 1.794; H 0.442 -0.960 3.460; H 1.824 -1.106 2.349; C 0.652 -0.784 -4.296; C 1.254 -2.020 -3.641; C 0.542 -2.077 -2.307; O 0.195 -0.694 -2.013; C 0.537 0.165 -3.129; H -0.335 -1.005 -4.708; H 1.274 -0.373 -5.090; H 2.326 -1.883 -3.488; H 1.103 -2.932 -4.217; H 1.159 -2.447 -1.492; H -0.393 -2.635 -2.339; H -0.250 0.910 -3.214; H 1.480 0.661 -2.893; Si -2.760 -0.070 1.286; H -1.247 0.741 0.956; H -2.105 -0.316 2.603; H -3.777 -1.149 1.204; H -3.413 1.261 1.312"}}, "rates": {"method": "Transition-state theory for this one path, with no tunnelling or recrossing, for a free precursor molecule in 100 Pa of the co-reactant. It's capped where the step or its reverse would outrun the collisions of hard spheres 5 Å across. Oxidative addition followed by reductive elimination, a common path on a centre with d electrons to spare, wasn't searched. It's the forward rate alone, in the high-pressure limit, so a small molecule at a reactor's pressure can be far slower, and a surface far faster. The rates aren't checked against measurements, and an error of 10 kJ/mol changes one 8-fold at 300 °C. The methods share their entropies, whose error can be tenfold too, and isn't in the spread.", "200 °C": {"log10_of_the_rate_per_s": {"ωB97M-V": -5.8, "PBE0-D3(BJ)": -6.3, "r²SCAN-D4": -6.6, "ωB97M(2)": -6.9}, "spread_across_methods_in_powers_of_ten": 1.1, "in_ωB97M-V": {"set_by": "the saddle", "ΔH_kJ_per_mol": 73, "log10_of_the_prefactor_of_exp(−ΔH/RT)_per_s": 2.3}}, "300 °C": {"log10_of_the_rate_per_s": {"ωB97M-V": -4.4, "PBE0-D3(BJ)": -4.8, "r²SCAN-D4": -5.0, "ωB97M(2)": -5.2}, "spread_across_methods_in_powers_of_ten": 0.9, "in_ωB97M-V": {"set_by": "the saddle", "ΔH_kJ_per_mol": 74, "log10_of_the_prefactor_of_exp(−ΔH/RT)_per_s": 2.4}}, "400 °C": {"log10_of_the_rate_per_s": {"ωB97M-V": -3.3, "PBE0-D3(BJ)": -3.7, "r²SCAN-D4": -3.9, "ωB97M(2)": -4.1}, "spread_across_methods_in_powers_of_ten": 0.7, "in_ωB97M-V": {"set_by": "the saddle", "ΔH_kJ_per_mol": 74, "log10_of_the_prefactor_of_exp(−ΔH/RT)_per_s": 2.4}}}, "species": [{"species": "MoCl4(thf)2", "name": "tetrachlorobis(tetrahydrofuran)molybdenum", "formula": "C8H16Cl4MoO2", "spin": "triplet", "⟨S²⟩_in_ωB97M-V": 2.01, "spins_tried": ["singlet", "triplet"], "electronic_energies_of_other_low_spins_over_this_one_kJ_per_mol": {"broken-symmetry singlet (a mixture of spins, with ⟨S²⟩ = 0.91 in ωB97M-V)": {"ωB97M-V": 27.5, "PBE0-D3(BJ)": 28.6, "r²SCAN-D4": 30.6, "ωB97M(2)": 25.9}}, "starts_relaxed": {"by the learned potential": 66, "by DFT, until clearly higher": 4}, "in_PBE0-D3(BJ)": {"bonds_to_the_centre": [{"ligand": "Cl", "count": 4, "distances_Å": {"Mo–Cl": 2.357}, "bond_order": 0.71, "relaxed_force_constant_N_per_m": 158, "ligand's_intrinsic_charge_e": -0.46}, {"ligand": "thf", "count": 2, "distances_Å": {"Mo–O": 2.054}, "bond_order": 0.48, "relaxed_force_constant_N_per_m": 179, "ligand's_intrinsic_charge_e": 0.28}], "angles_degrees": {"Cl–Mo–Cl": [89, 91, 180], "Cl–Mo–O": [90], "O–Mo–O": [180]}, "centre's_charge_e": {"intrinsic": 1.27, "Bader": 2.08}, "centre's_intrinsic_spin_population": 1.8, "dipole_moment_D": 0.01, "highest_filled_level_eV": -6.14, "orbital_gap_eV": 2.59, "zero_point_energy_kJ_per_mol": 642.9, "entropy_at_298_K_J_per_mol_K": 593, "strongest_harmonic_infrared_bands_[cm⁻¹,km/mol]": [[285, 68], [363, 285], [896, 433], [1050, 89], [3079, 53]], "atoms_Å": "Mo 0.000 0.000 0.000; Cl -2.013 1.199 -0.259; Cl -1.238 -1.864 0.728; Cl 1.237 1.864 -0.729; Cl 2.014 -1.198 0.260; C 0.715 0.766 4.205; C -0.136 1.980 3.851; C 0.004 2.052 2.349; O 0.142 0.661 1.940; C 0.395 -0.198 3.088; H 1.776 1.024 4.195; H 0.473 0.343 5.180; H -1.178 1.814 4.129; H 0.206 2.897 4.328; H -0.857 2.453 1.817; H 0.907 2.566 2.020; H -0.517 -0.772 3.256; H 1.202 -0.872 2.806; C -0.731 -0.768 -4.201; C 0.127 -1.978 -3.853; C 0.001 -2.051 -2.350; O -0.144 -0.661 -1.940; C -0.406 0.198 -3.086; H -1.791 -1.030 -4.180; H -0.500 -0.344 -5.177; H 1.167 -1.807 -4.140; H -0.214 -2.897 -4.328; H 0.869 -2.446 -1.826; H -0.896 -2.572 -2.014; H -1.211 0.870 -2.799; H 0.504 0.772 -3.261"}}, {"species": "SiH4", "name": "silane", "formula": "H4Si", "smiles": "[SiH4]", "spin": "singlet"}, {"species": "MoHCl3(thf)2", "name": "trichlorohydridobis(tetrahydrofuran)molybdenum", "formula": "C8H17Cl3MoO2", "spin": "triplet", "⟨S²⟩_in_ωB97M-V": 2.014, "spins_tried": ["singlet", "triplet"], "electronic_energies_of_other_low_spins_over_this_one_kJ_per_mol": {"broken-symmetry singlet (a mixture of spins, with ⟨S²⟩ = 0.85 in ωB97M-V)": {"ωB97M-V": 42.7, "PBE0-D3(BJ)": 44.5, "r²SCAN-D4": 50.0, "ωB97M(2)": 42.0}}, "starts_relaxed": {"by the learned potential": 66, "by DFT, until clearly higher": 5}, "in_PBE0-D3(BJ)": {"bonds_to_the_centre": [{"ligand": "H", "count": 1, "distances_Å": {"Mo–H": 1.675}, "bond_order": 0.82, "relaxed_force_constant_N_per_m": 211, "ligand's_intrinsic_charge_e": -0.19}, {"ligand": "Cl", "count": 2, "distances_Å": {"Mo–Cl": 2.297}, "bond_order": 0.84, "relaxed_force_constant_N_per_m": 198, "ligand's_intrinsic_charge_e": -0.41}, {"ligand": "Cl", "count": 1, "distances_Å": {"Mo–Cl": 2.325}, "bond_order": 0.79, "relaxed_force_constant_N_per_m": 186, "ligand's_intrinsic_charge_e": -0.42}, {"ligand": "thf", "count": 1, "distances_Å": {"Mo–O": 2.259}, "bond_order": 0.27, "relaxed_force_constant_N_per_m": 81, "ligand's_intrinsic_charge_e": 0.15}, {"ligand": "thf", "count": 1, "distances_Å": {"Mo–O": 2.271}, "bond_order": 0.27, "relaxed_force_constant_N_per_m": 78, "ligand's_intrinsic_charge_e": 0.15}], "angles_degrees": {"Cl–Mo–Cl": [93, 109, 110], "Cl–Mo–H": [98, 101, 138], "Cl–Mo–O": [80, 82, 83, 168, 171], "H–Mo–O": [72], "O–Mo–O": [99]}, "centre's_charge_e": {"intrinsic": 1.13, "Bader": 1.89}, "centre's_intrinsic_spin_population": 1.9, "dipole_moment_D": 6.79, "highest_filled_level_eV": -6.04, "orbital_gap_eV": 3.47, "zero_point_energy_kJ_per_mol": 658.2, "entropy_at_298_K_J_per_mol_K": 585, "strongest_harmonic_infrared_bands_[cm⁻¹,km/mol]": [[359, 164], [900, 202], [1079, 104], [1947, 131], [3067, 84]], "atoms_Å": "Mo 0.000 0.000 0.000; H 0.102 -1.339 -1.001; Cl -2.276 0.299 0.077; Cl 0.038 -1.087 2.022; Cl 1.036 2.070 0.207; C 3.926 -2.188 -0.088; C 3.991 -1.387 1.204; C 3.123 -0.186 0.890; O 2.161 -0.651 -0.093; C 2.479 -2.003 -0.480; H 4.183 -3.239 0.040; H 4.587 -1.759 -0.844; H 5.002 -1.095 1.486; H 3.555 -1.960 2.025; H 2.578 0.192 1.751; H 3.681 0.630 0.431; H 1.822 -2.684 0.066; H 2.281 -2.091 -1.547; C -1.835 0.710 -3.915; C -1.047 2.011 -3.917; C -0.539 2.066 -2.495; O -0.262 0.689 -2.149; C -0.973 -0.191 -3.055; H -2.807 0.858 -3.440; H -1.996 0.294 -4.909; H -1.651 2.882 -4.166; H -0.213 1.958 -4.621; H -1.296 2.448 -1.806; H 0.381 2.627 -2.363; H -1.549 -0.899 -2.466; H -0.220 -0.729 -3.636"}}, {"species": "SiH3Cl", "name": "chlorosilane", "formula": "H3ClSi", "spin": "singlet", "starts_relaxed": {"by the learned potential": 16, "by DFT, until clearly higher": 3}, "in_PBE0-D3(BJ)": {"bonds_to_the_centre": [{"ligand": "H", "count": 3, "distances_Å": {"Si–H": 1.48}, "bond_order": 0.94, "relaxed_force_constant_N_per_m": 290, "ligand's_intrinsic_charge_e": -0.12}, {"ligand": "Cl", "count": 1, "distances_Å": {"Si–Cl": 2.055}, "bond_order": 0.91, "relaxed_force_constant_N_per_m": 284, "ligand's_intrinsic_charge_e": -0.34}], "angles_degrees": {"Cl–Si–H": [108], "H–Si–H": [110]}, "centre's_charge_e": {"intrinsic": 0.7, "Bader": 2.76}, "dipole_moment_D": 1.29, "highest_filled_level_eV": -9.04, "orbital_gap_eV": 8.58, "zero_point_energy_kJ_per_mol": 68.4, "entropy_at_298_K_J_per_mol_K": 251, "strongest_harmonic_infrared_bands_[cm⁻¹,km/mol]": [[548, 68], [654, 44], [940, 341], [2242, 52], [2255, 182]], "atoms_Å": "Si 0.000 0.000 0.000; H 1.077 -0.801 -0.624; H 0.398 1.422 0.091; H -0.330 -0.532 1.341; Cl -1.676 -0.131 -1.182"}}], "run_times": ["search over shapes, conformers and spins, with the learned potential OrbMol-v2, 4 runs (5 to 31 atoms): 10 to 665 s each on 4 vCPUs (AMD EPYC).", "PBE0-D3(BJ) relaxations and vibrations, in the DFT code, 2 runs (31 atoms): 2,364 to 2,385 s each on 16 vCPUs (AMD EPYC).", "single points in four functionals, with PBE0's charges and bond orders, in the DFT code, 5 runs (31 to 36 atoms): 237 to 503 s each on 16 vCPUs (AMD EPYC).", "PBE0-D3(BJ) relaxations and vibrations, in the DFT code, 2 runs (5 atoms): 10 to 22 s each on 4 vCPUs (AMD EPYC).", "single points in four functionals, with PBE0's charges and bond orders, in the DFT code, 2 runs (5 atoms): 12 s each on 4 vCPUs (AMD EPYC).", "PBE0 single points without and with spin–orbit coupling, in the DFT code, 3 runs (31 to 36 atoms): 132 to 265 s each on 16 vCPUs (AMD EPYC).", "PBE0 single points without and with spin–orbit coupling, in the DFT code, 2 runs (5 atoms): 2 to 4 s each on 4 vCPUs (AMD EPYC).", "search for the saddle point, with the learned potential OrbMol-v2 (36 atoms): 1,474 s on 4 vCPUs (AMD EPYC).", "PBE0-D3(BJ) saddle search and vibrations, in the DFT code (36 atoms): 3,584 s on 16 vCPUs (AMD EPYC)."]}